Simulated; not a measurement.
{"formula": "SrPdS2", "space_group": "Cmcm", "property": "Bader charges", "method": {"name": "r²SCAN, with Bader's analysis of the density", "program": "our DFT code", "known_error": "In our tests on over 100 crystals, our DFT code's and VASP's mean charges of an element differed by 0.01 e in the median, and by about 0.3 e at most, in perchlorates, where our DFT code's match a calculation with all the electrons."}, "notes": ["A Bader charge is not an oxidation state: in a salt it's usually smaller, and in an alloy it also counts how the atoms share the space.", "Our own script averages the atoms' charges, and gives any maximum of the density on a bond between two like atoms of a non-metal or metalloid to those atoms."], "values": {"mean_charges_e": {"Sr": 1.58, "Pd": 0.29, "S": -0.93}, "mean_basin_volumes_Å3": {"Sr": 19.4, "Pd": 20.2, "S": 27.2}}, "structure": {"cell": {"a": 6.716, "b": 9.944, "c": 5.629}, "sites": [["Sr", "4c", 0, 0.3515, 0.25], ["Pd", "4a", 0, 0, 0], ["S", "8g", 0.2417, 0.1008, 0.25]], "relaxed_in": "r²SCAN", "starting_structure": "a calculated one from the Open Quantum Materials Database"}, "ground_state": {"method": "r²SCAN", "program": "our DFT code", "energy_above_hull_meV_per_atom": 91, "magnetic_order": "none"}, "notes_on_the_results": {"notes": ["The remaining notes are on the crystal's structure and ground state.", "At its size, the gap in r²SCAN is typically 20 to 40% too narrow, by our tests, and can be under half the real one."]}, "run_times": {"this_property": ["Our DFT code, r²SCAN single point with Bader charges (8 atoms, 192 k-points): 15 s on 4 vCPUs (AMD EPYC)."]}}